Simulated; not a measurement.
{"formula": "S", "space_group": "P3_121", "property": "effective masses", "method": {"name": "r²SCAN+rVV10 without spin–orbit coupling or phonons, as the bare bands' conductivity masses, averaged over each edge's carriers at 300 K", "program": "The DFT code and BoltzTraP2 26.3.1", "known_error": "In our tests against HSE06 with spin–orbit coupling, r²SCAN's mean masses were 8% off for the electrons of 12 semiconductors and 13% off for the holes of nine, which were mostly too light."}, "notes": ["A carrier's mass is the harmonic mean over directions.", "The distance to the next band is the least at one k-point, among the states within 0.1 eV of the edge.", "The remaining notes are on the crystal's structure and ground state.", "Another structure of this formula, a measured one (COD 9011362) in space group Fddd, made of separate S₈ molecules, lies 42 meV per atom below the crystal.", "The gap in r²SCAN+rVV10 is typically 20 to 30% too narrow, by our tests."], "values": {"electron_mass_mₑ": 1.5, "electron_masses_by_direction_mₑ": {"in the ab plane": 2.7, "along c": 0.76}, "electron_density_of_states_mass_mₑ": 1.7, "effective_density_of_conduction_states_at_300_K_per_cm3": 5.6e+19, "conduction_bottom_at": "A", "distance_to_the_next_conduction_band_eV": 0.12, "hole_mass_mₑ": 0.9, "hole_masses_by_direction_mₑ": {"in the ab plane": 0.95, "along c": 0.83}, "hole_density_of_states_mass_mₑ": 2.2, "effective_density_of_valence_states_at_300_K_per_cm3": 8.5e+19, "valence_top_at": "L", "distance_to_the_next_valence_band_eV": 0.93}, "structure": {"cell": {"a": 4.414, "c": 4.401}, "sites": [["S", "3a", 0.1914, 0, "1/3"]], "relaxed_in": "r²SCAN+rVV10", "starting_structure": "a calculated one from the Alexandria database"}, "ground_state": {"method": "r²SCAN+rVV10", "program": "dft", "energy_above_hull_meV_per_atom": 42, "magnetic_order": "none"}, "run_times": {"this_property": ["r²SCAN+rVV10 single point with band energies, 5 runs (3 atoms, 5×5×5 k-mesh): from 4 s (bands at 100 k-points) to 9 s (bands at 320 k-points) on 4 vCPUs (AMD EPYC), summing to 34 s.", "BoltzTraP2, band interpolation and Boltzmann transport (3 atoms, 5 bands, 566 irreducible k-points): 13 s on 4 vCPUs (AMD EPYC).", "Together these used 3.1 vCPU-minutes."]}}